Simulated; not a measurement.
{"fragment": "CH3I", "formula": "CH3I", "face": "IrAl(110)", "about": "Part of a network of reactions for the thermal atomic layer deposition of IrAl on itself. The slab was cut from the crystal at rev-vdW-DF2's lattice (a = 3.006 Å), and is 6.5 Å thick, with its lowest 50% of atoms held and Al and Ir outermost. In rev-vdW-DF2 it had the lowest surface energy, by only 1 to 3%, of 8 endings of 5 low-index faces that aren't polar, each in its smallest cell, at chemical potentials midway between those of the film's equilibria with its two neighbouring solids. In rev-vdW-DF2's tests of this slab with Cl, CO and an adatom, a finer k-mesh than the energies' moved an energy of adsorption by up to 0.04 eV (2.2%), a wider cell (where the site was the same) by 0.02 eV (1.0%), and more held layers by 0.08 eV (4.1%), where the percentages are of those energies' mean size.", "method": "Plane-wave PAW DFT. rev-vdW-DF2 made the structures and vibrations, from starts that learned potentials proposed, and r²SCAN+rVV10, optB88-vdW and RPBE are single points on those structures. optB88-vdW is close kin to rev-vdW-DF2, so their agreement shows little, and RPBE has no dispersion, so it binds large fragments too weakly. A star marks what is adsorbed. Each fragment is alone in its cell on a clean face, where a film that grows is crowded and rough. Energies are electronic, with no zero-point energy unless they say so. The slab is Al32Ir32, with its lowest 32 atoms held, in a cell of 1.02 nm² by 25 Å, with a dipole correction. Its k-mesh is 2×2 shifted for structures and 3×3 for energies, which are extrapolated from a Gaussian smearing of 0.2 eV. Each energy had a search for lower electronic states. rev-vdW-DF2's also tested for a magnet, and the other methods have spin only where it found one. Free molecules and solids were relaxed in rev-vdW-DF2 too, in cells and meshes of their own, and each method has one cutoff for them and the slab. Atoms count as bonded within 1.22 times the sum of their covalent radii plus 0.1 Å, and hollows of different stacking aren't told apart. Wavenumbers are with the slab held still, so by the reduced mass the stretch of a bond to one of its atoms is too low, by up to about half where that atom is much the lighter.", "search": "The learned potential PET-MAD relaxed 40 starts, which were made by docking it at random sites. It then tried 16 changes to the lowest. Another learned potential relaxed 96 more starts. DFT relaxed 5 of the proposed structures.", "known_errors": ["Against 9 binding energies of H, O and small molecules on Ru, Rh and Ir, derived from measurements, the mean absolute error was 0.33 eV (29% of the mean size) in rev-vdW-DF2, 0.49 (43%) in r²SCAN+rVV10, 0.33 (29%) in optB88-vdW and 0.29 (25%) in RPBE. In rev-vdW-DF2, all of them were too strong. RPBE's error is mostly that of NH₃ and two alkanes, which it binds too weakly or not at all. In rev-vdW-DF2, 7 differences between them of over 0.2 eV (0.61 on average) were 25% off, and 100% had the right sign. So rev-vdW-DF2 missed our pass mark (0.2 eV and 25%, with differences under 50% off and 85% right in sign). Trends between faces are barely tested. No measured case had a halogen, a precursor or a large ligand, or was on Mo or a compound.", "A random 75 early fragments were searched again, about three times as hard and from another seed. In rev-vdW-DF2 that found a state over 0.1 eV lower (3% of a mean formation energy) in 6 of them, by at most 0.8 eV. The larger ones among them had had about 50 to 65 starts on PET-MAD, where later ones have 112."], "adsorption_energy_eV": {"reaction": "CH3I(g) → CH3I*", "rev-vdW-DF2": -0.92, "r²SCAN+rVV10": -1.08, "optB88-vdW": -0.9, "RPBE": -0.26, "range": "0.82 eV, 104% of their mean size (0.18 eV without RPBE)", "signs": "agree"}, "formation_energy_eV": {"reaction": "CH4(g) + HI(g) → CH3I* + H2(g)", "rev-vdW-DF2": -0.26, "r²SCAN+rVV10": -0.35, "optB88-vdW": -0.26, "RPBE": 0.48, "range": "0.83 eV, 246% of their mean size (0.09 eV without RPBE)", "signs": "differ, but only by RPBE's"}, "desorption": {"about": "Whole, by detailed balance with an ideal gas, assuming that every collision sticks with no barrier, on 15 sites a nm². It may react sooner. The adsorbate's atoms vibrate harmonically on a rigid slab, with imaginary modes and those under 50 cm⁻¹ raised to that, which understates the entropy of what is loosely bound.", "°C": [200, 300, 400], "rev-vdW-DF2_zero_point_change_on_adsorbing_eV": 0.02, "free_energy_of_adsorption_at_10_Pa_eV": {"rev-vdW-DF2": [0.22, 0.44, 0.66], "r²SCAN+rVV10": [0.05, 0.28, 0.5], "optB88-vdW": [0.24, 0.46, 0.68], "RPBE": [0.88, 1.1, 1.32]}, "log10_rate_constant_per_s": {"rev-vdW-DF2": [6.2, 7.7, 8.7], "r²SCAN+rVV10": [4.4, 6.2, 7.5], "optB88-vdW": [6.4, 7.9, 8.9], "RPBE": [13.2, 13.5, 13.6], "range": [8.8, 7.3, 6.1], "range_without_RPBE": [2.0, 1.7, 1.4]}}, "in_rev-vdW-DF2": {"bonded": "I to 1 Ir", "bonds_to_the_slab_Å": {"I5–Ir(s)": [2.7]}, "own_bonds_Å": {"C1–H2": 1.09, "C1–H3": 1.09, "C1–H4": 1.09, "C1–I5": 2.18}, "bader_charge_e": 0.19, "bader_charges_e": {"C1": -0.18, "H2": 0.06, "H3": 0.07, "H4": 0.05, "I5": 0.19}, "work_function_eV": {"clean": 5.22, "with_it": 4.32}, "d_band_centre_of_the_bonded_atoms_when_clean_eV": -1.69, "largest_move_of_a_slab_atom_Å": 0.11, "wavenumbers_cm-1": "29 38 45 104 108 127 464 846 853 1207 1386 1401 2964 3084 3098", "structure_Å": "C1 0.00 0.00 3.39; H2 0.99 -0.46 3.26; H3 -0.10 0.92 2.81; H4 -0.26 0.12 4.45; I5 -1.45 -1.39 2.55; Ir(s) -1.28 -1.10 -0.13"}, "run_times": ["a search for a fragment's poses with the learned potential PET-MAD (69 atoms): 124 s on 16 vCPUs (Intel Xeon).", "relaxations with a learned potential, and not DFT (69 atoms): 11 s on one shared H100.", "rev-vdW-DF2 relaxation of a slab, 6 runs (64 to 69 atoms): 18 to 262 s each on 16 vCPUs (AMD EPYC, Intel Xeon).", "rev-vdW-DF2 single point on a slab, with a search for lower electronic states, 3 runs (64 to 69 atoms): 13 to 745 s each on 16 vCPUs (AMD EPYC, Intel Xeon).", "r²SCAN+rVV10 single point on a slab, with a search for lower electronic states, 2 runs (64 to 69 atoms): 79 to 347 s each on 16 vCPUs (AMD EPYC, Intel Xeon).", "optB88-vdW single point on a slab, with a search for lower electronic states, 2 runs (64 to 69 atoms): 30 to 38 s each on 16 vCPUs (AMD EPYC).", "RPBE single point on a slab, with a search for lower electronic states, 2 runs (64 to 69 atoms): 19 to 41 s each on 16 vCPUs (AMD EPYC).", "rev-vdW-DF2 force constants of an adsorbate by finite differences in the DFT code (69 atoms): 310 s on 16 vCPUs (AMD EPYC)."]}